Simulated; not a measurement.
{"formula": "C9H8O", "space_group": "P2_1/c", "property": "electric field gradients and quadrupole couplings", "method": {"name": "r²SCAN+rVV10", "program": "dft", "known_error": "In our tests on 74 crystals, 83 quadrupole couplings of various elements lay typically 10% from the measured ones, and within 25% four times in five, though small ones can be far off."}, "notes": ["The gradients are for atoms at rest. Vzz is the tensor's principal value of largest size. A coupling is the size of eQVzz/h, for the isotope's tabulated quadrupole moment Q (Stone, IAEA, INDC(NDS)-0833, 2021). A site's number counts its element's sites in the structure's order.", "Our tests had no ²H. Where water or a CH₃, NH₃ or NH₄ group turns, a measured coupling is an average, and can be far smaller.", "The remaining notes are on the crystal's structure and ground state.", "In a crystal of molecules, the gap in r²SCAN+rVV10 was typically 35 to 45% narrower than by G₀W₀ in our tests."], "values": {"sites": {"C1": {"Vzz_1e21_V_per_m2": 2.64, "asymmetry": 0.35}, "C2": {"Vzz_1e21_V_per_m2": 3.45, "asymmetry": 0.01}, "C3": {"Vzz_1e21_V_per_m2": 4.27, "asymmetry": 0.27}, "C4": {"Vzz_1e21_V_per_m2": 3.31, "asymmetry": 0.02}, "C5": {"Vzz_1e21_V_per_m2": 3.17, "asymmetry": 0.19}, "C6": {"Vzz_1e21_V_per_m2": 2.98, "asymmetry": 0.2}, "C7": {"Vzz_1e21_V_per_m2": 3.26, "asymmetry": 0.03}, "C8": {"Vzz_1e21_V_per_m2": 2.28, "asymmetry": 0.51}, "C9": {"Vzz_1e21_V_per_m2": 4.88, "asymmetry": 0.16}, "H1": {"Vzz_1e21_V_per_m2": 2.74, "asymmetry": 0.07, "isotope": "2H", "quadrupole_coupling_size_MHz": 0.189, "highest_NQR_line_MHz": 0.145}, "H2": {"Vzz_1e21_V_per_m2": 2.84, "asymmetry": 0.04, "isotope": "2H", "quadrupole_coupling_size_MHz": 0.196, "highest_NQR_line_MHz": 0.149}, "H3": {"Vzz_1e21_V_per_m2": 2.45, "asymmetry": 0.05, "isotope": "2H", "quadrupole_coupling_size_MHz": 0.169, "highest_NQR_line_MHz": 0.129}, "H4": {"Vzz_1e21_V_per_m2": 2.8, "asymmetry": 0.07, "isotope": "2H", "quadrupole_coupling_size_MHz": 0.194, "highest_NQR_line_MHz": 0.149}, "H5": {"Vzz_1e21_V_per_m2": 2.84, "asymmetry": 0.06, "isotope": "2H", "quadrupole_coupling_size_MHz": 0.196, "highest_NQR_line_MHz": 0.15}, "H6": {"Vzz_1e21_V_per_m2": 2.89, "asymmetry": 0.06, "isotope": "2H", "quadrupole_coupling_size_MHz": 0.2, "highest_NQR_line_MHz": 0.153}, "H7": {"Vzz_1e21_V_per_m2": 2.84, "asymmetry": 0.04, "isotope": "2H", "quadrupole_coupling_size_MHz": 0.196, "highest_NQR_line_MHz": 0.149}, "H8": {"Vzz_1e21_V_per_m2": 2.89, "asymmetry": 0.05, "isotope": "2H", "quadrupole_coupling_size_MHz": 0.199, "highest_NQR_line_MHz": 0.152}, "O": {"Vzz_1e21_V_per_m2": -17.9, "asymmetry": 0.29, "Vzz_axis": "at 89° to its shortest bond (to C)", "isotope": "17O", "quadrupole_coupling_size_MHz": 11.1, "highest_NQR_line_MHz": 3.26}}}, "structure": {"cell": {"a": 5.85, "b": 12.489, "c": 9.103, "beta": 93.34}, "sites": [["C", "4e", 0.0432, 0.1268, 0.4379], ["C", "4e", 0.076, 0.6055, 0.3629], ["C", "4e", 0.0967, 0.1374, 0.5946], ["C", "4e", 0.1422, 0.076, 0.1926], ["C", "4e", 0.1749, 0.657, 0.1198], ["C", "4e", 0.2009, 0.0864, 0.3415], ["C", "4e", 0.2339, 0.6465, 0.2689], ["C", "4e", 0.3032, 0.1261, 0.6671], ["C", "4e", 0.3231, 0.1388, 0.825], ["H", "4e", 0.047, 0.6572, 0.8396], ["H", "4e", 0.1255, 0.5975, 0.4788], ["H", "4e", 0.1594, 0.1555, 0.8763], ["H", "4e", 0.2669, 0.0446, 0.1202], ["H", "4e", 0.2958, 0.6915, 0.0472], ["H", "4e", 0.3702, 0.0624, 0.3837], ["H", "4e", 0.4022, 0.6701, 0.3136], ["H", "4e", 0.4588, 0.1086, 0.6122], ["O", "4e", 0.4977, 0.6328, 0.5991]], "relaxed_in": "r²SCAN+rVV10", "starting_structure": "a measured one from the Crystallography Open Database"}, "ground_state": {"method": "r²SCAN+rVV10", "program": "dft", "energy_above_hull_meV_per_atom": 209, "magnetic_order": "none"}, "notes_on_the_results": {"notes": ["By Löwdin's projections, O's p orbital along the axis of Vzz holds 1.86 electrons, and the two across it 1.44 each on average. These counts move charge from anions to cations, so they compare only between sites with like neighbours, and to about 0.03 electron. In our tests such counts followed large changes of a gradient, but not always those of about 10%.", "The remaining notes are on the crystal's structure and ground state.", "Its volume ends 7% smaller than in the measured structure from which it began. The calculation leaves out thermal and zero-point expansion."]}, "run_times": {"this_property": ["r²SCAN+rVV10 single point with electric field gradients (72 atoms, 60 k-points): 18 s on 16 vCPUs (AMD EPYC).", "r²SCAN+rVV10 single point (72 atoms, 60 k-points): 26 s on 16 vCPUs (AMD EPYC).", "Together these used 12 vCPU-minutes."]}}